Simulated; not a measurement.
{"formula": "Tm2O2S", "space_group": "P-3m1", "property": "relaxed structure and formation energy", "method": {"name": "r²SCAN", "program": "our DFT code", "known_error": "On compounds of trivalent lanthanides with 4f in the core in our tests, it missed measured volumes by 1.5% and five formation enthalpies by 0.1 eV per atom on average. Its competing phases and elements may have used one too. Put on one zero, their energies agreed within 0.13 meV per atom in nine of ten, but about one magnetic run in fifty ended in another state."}, "notes": ["A learned potential took the relaxation's first steps, and DFT finished it. No distortion of lower symmetry was looked for, except any that an order of spins or orbitals brings, so the crystal may be unstable against one.", "The hull is built from a list of measured and predicted phases of these elements, in the same method. Most of those were relaxed by a learned potential and then loosely by DFT, which in a few left the potential's cell as it was.", "Tm is calculated as trivalent, with its 4f electrons held in the core, so their moment and levels are left out. Its PAW file is pslibrary's, regenerated with an added f projector that was set by agreement with VASP.", "The gap in r²SCAN is usually too narrow, but the 4f levels that are left out, above all Pr's and Tb's, can really lie inside a wide gap, and make the real one narrower still."], "caution": "Some of these results are doubtful; see the notes after them.", "values": {"formation_energy_eV_per_atom": -3.595, "energy_above_hull_meV_per_atom": 0, "band_gap_eV": 3.48, "gap_is_direct": false, "least_direct_gap_eV": 3.64, "density_g_per_cm3": 8.61, "volume_Å3_per_atom": 15.51, "magnetic_order_without_4f_moments": "none", "dimensions_of_bonding": 3, "is_polar": false, "nearest_neighbours_Å": {"Tm–O": 2.22, "Tm–S": 2.83}, "neighbours": {"Tm": "4 O (3 at 2.22 and 1 at 2.24 Å) and 3 S at 2.83 Å", "O": "4 Tm (3 at 2.22 and 1 at 2.24 Å)", "S": "6 Tm at 2.83 Å"}, "shortest_distances_of_other_pairs_Å": {"Tm–Tm": 3.53}, "lowest_mixture_of_other_formulas": [{"formula": "Tm2O3", "space_group": "Ia-3", "share_of_atoms": 0.5, "formation_energy_eV_per_atom": -4.005, "structure_is_from": "the Materials Project"}, {"formula": "Tm2OS2", "space_group": "P2_1/c", "share_of_atoms": 0.5, "formation_energy_eV_per_atom": -2.977, "structure_is_from": "the Materials Project"}], "energy_above_that_mixture_meV_per_atom": -105}, "measured": ["Measured at an unlisted temperature: a = 3.743 Å and c = 6.523 Å (Zeitschrift für Kristallographie 208, 95, 1993; COD 8104155). The relaxed volume is 2.0% smaller. In the measured cell, the relaxed fractional coordinates put every atom within 0.02 Å of its measured place.", "Measured: density 8.59 g/cm³ (X-ray).", "Measured: volume 15.83 Å³/atom (diffraction).", "Measured: volume 15.90 Å³/atom (diffraction)."], "structure": {"cell": {"a": 3.714, "c": 6.49}, "sites": [["Tm", "2d", "1/3", "2/3", 0.284], ["O", "2d", "1/3", "2/3", 0.6289], ["S", "1a", 0, 0, 0]], "relaxed_in": "r²SCAN", "before_relaxation": {"source": "a measured one from the Crystallography Open Database", "space_group": "P-3m1", "cell": {"a": 3.743, "c": 6.523}, "sites": [["Tm", "2d", "1/3", "2/3", 0.2818], ["O", "2d", "1/3", "2/3", 0.629], ["S", "1a", 0, 0, 0]]}}, "notes_on_the_results": {"notes": ["The formation energy is relative to hcp Tm (with weak ferromagnetic 5d moments in r²SCAN; another order or stacking of that metal may lie slightly lower), O₂ molecules and orthorhombic S₈.", "Learned potentials relaxed some other structures of this formula and put them higher, and DFT didn't calculate them, so one may still be lower. The nearest is in space group P6_3/mmc, and is estimated to lie about 10 meV per atom higher.", "The relaxed crystal is itself among the listed phases, one from the Materials Project, and the Materials Project or the COD lists a sample in its space group.", "Formation energies here have false steps from one lanthanide to the next. In our tests against measurement, and relative to La₂O₃, the sesquioxides in plain r²SCAN are bound too weakly by 0.4 eV for each Pr, 0.25 for Nd and 0.1 for Sm, and too strongly for Tb to Tm. The steps are smaller in alloys. The energy above the hull mostly cancels these steps. These calculations overstate the lanthanides' contraction. In our r²SCAN tests against measured cells, insulators' volumes were typically 2% too large with Pr or Nd and 1 to 2% too small with Dy to Tm, against 0.5% too large with Y, La or Lu.", "No moments survive from a start with parallel spins.", "The band gap is indirect, from A to K. The least direct gap lies at Γ."]}, "run_times": {"relaxation_and_ground_state": ["Our DFT code, r²SCAN single point, 2 runs (5 atoms): 5 s (144 k-points, spin-polarised) and 6 s (576 k-points) on 4 vCPUs.", "Our DFT code, r²SCAN relaxation (5 atoms, 144 k-points, 6 steps): 8 s on 4 vCPUs (AMD EPYC).", "Our DFT code, r²SCAN single point with band energies, 3 runs (5 atoms, 144 k-points): from 3 s (bands at 9 k-points) to 4 s (bands at 29 k-points) on 4 vCPUs (AMD EPYC), summing to 11 s.", "Together these used 2.0 vCPU-minutes."]}}